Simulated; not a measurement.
{"guest": "S", "face": "Al₃Ti(110)", "about": "S in place of Ti, from the face inwards. That bears on whether it gathers at the face of a growing film of Al3Ti, or is buried in it. The face was cut from the crystal with a = 3.83, c = 8.61 Å, with Al outermost.", "method": "Plane-wave PAW DFT in VASP 6.6.1, with its usual datasets at 450 eV. rev-vdW-DF2 made the structures, from the proposals of the learned potential PET-MAD. RPBE, BEEF-vdW and r²SCAN+rVV10 are single points on those, with all lengths scaled to each one's own lattice. The face is an ideal one, in a small cell with no other defect, and energies are electronic unless they say otherwise. The slab is Al42Ti12, 10.8 Å thick with its lowest 18 atoms held, in a cell of 0.70 nm² by 24.3 Å. Its k-mesh is 3×3 for structures and 4×4 shifted for energies, which are extrapolated from a Gaussian smearing of 0.2 eV, and have a dipole correction. The slab's runs have no spin, and each state was tested for a magnet from one start in rev-vdW-DF2. Against rev-vdW-DF2's, lengths are +1.0% in RPBE, +0.1% in BEEF-vdW, -0.4% in r²SCAN+rVV10. The guest is counted from H2S less H2, in the gas, and the atom that it replaces from solid Ti, which needn't be in equilibrium with this compound.", "search": "One Ti atom was replaced in each of 2 of its planes. At each site, PET-MAD relaxed 32 starts up to 1.5 Å off the site, and DFT the lowest one or two that stayed within 2.4 Å of it and left the other atoms on theirs. Any structure in which whole planes of the film had slid was set aside, even if lower, since these values are for the unfaulted film. The guest may be lower between the atoms, on top of the face, or where a neighbour has filled the site, none of which is sought here, and nor is any barrier.", "known_errors": ["Our check against measurements, mostly quoted ones, had only lone atoms in pure metals, with no halogen and only two on a lattice site. It added the interstitials' zero-point energies. For the deepest H's energy against the enthalpy of solution in the bulk, in 14 cases (H), rev-vdW-DF2 was off by a mean 0.11 eV (24% of their mean size), and by 21% in the changes between them, which met our mark. The first figure is 42% in RPBE, 52% in BEEF-vdW and 23% in r²SCAN+rVV10. For the face's state against the deepest, beside the enthalpy of segregation, in 15 cases (C, S, Si and H), rev-vdW-DF2 was off by a mean 0.29 eV (23% of their mean size), and by 56% in the changes between them, which missed our mark. The first figure is 25% in RPBE, 25% in BEEF-vdW and 30% in r²SCAN+rVV10. Those on a lattice site were off by 0.70 eV (50%) and 0.75 eV (79%), against measurements that we had marked beforehand as weak.", "In random samples, the differences between a case's states and tops moved by a mean 0.01 eV (1% of their mean size) and at most 0.10 eV, in 174 cases, with two more k-points each way in rev-vdW-DF2. Lone atoms' formation energies then moved by a mean 0.01 eV (1% of their mean size) and at most 0.14 eV, in 171 cases. The Bader charges' grid wasn't tested.", "Our DFT code, a second code with its own datasets, differed on the energies between states and tops by a mean 0.02 eV (1% of their mean size) and at most 0.14 eV, in 122 cases, and in r²SCAN+rVV10 by a mean 0.02 eV (1% of their mean size) and at most 0.15 eV, in 122 cases. It didn't repeat the formation energies.", "On lattice sites, a larger slab moved those differences in rev-vdW-DF2 by a mean 0.11 eV (13% of their mean size) and at most 0.53 eV, in 18 cases, and the formation energies by a mean 0.09 eV (5% of their mean size) and at most 0.59 eV, in 20 cases.", "Between the atoms, a larger slab moved those differences in rev-vdW-DF2 by a mean 0.08 eV (4% of their mean size) and at most 0.37 eV, in 9 cases, and the formation energies by a mean 0.05 eV (4% of their mean size) and at most 0.20 eV, in 9 cases.", "With three times the starts, on the same potential, 1 of 119 states and 1 of 15 tops were new or over 0.05 eV lower."], "sites": [{"site_under_the_outermost_atoms_Å": 1.3, "the_guest_lies": "beside or over the vacancy, rather than in it", "formation_energy_eV": {"rev-vdW-DF2": 0.87, "RPBE": 1.45, "BEEF-vdW": 1.18, "r²SCAN+rVV10": 1.37, "range": "0.58 eV, 48% of their mean size", "signs": "agree"}, "energy_over_that_at_4.0_Å_eV": {"rev-vdW-DF2": -0.37, "RPBE": -0.46, "BEEF-vdW": -0.52, "r²SCAN+rVV10": -0.47, "range": "0.15 eV, 33% of their mean size", "signs": "agree"}, "in_rev-vdW-DF2": {"move_off_the_site_Å": 1.97, "height_over_the_clean_face's_outermost_atoms_Å": 0.41, "nearest_neighbours_Å": {"Al": [2.32, 2.41, 2.41]}, "bader_charge_e": -1.53, "largest_move_of_a_film_atom_Å": 0.32, "it_and_its_neighbours_Å": "S 0.00 0.00 0.41; Al -1.39 -0.73 -1.29; Al 0.92 -2.22 0.20; Al -1.32 2.00 0.20"}}, {"site_under_the_outermost_atoms_Å": 4.0, "the_guest_lies": "beside or over the vacancy, rather than in it", "formation_energy_eV": {"rev-vdW-DF2": 1.23, "RPBE": 1.9, "BEEF-vdW": 1.7, "r²SCAN+rVV10": 1.84, "range": "0.67 eV, 40% of their mean size", "signs": "agree"}, "in_rev-vdW-DF2": {"move_off_the_site_Å": 1.35, "height_over_the_clean_face's_outermost_atoms_Å": -2.84, "nearest_neighbours_Å": {"Al": [2.4, 2.48, 2.48, 2.49], "Ti": [2.54]}, "bader_charge_e": -1.71, "largest_move_of_a_film_atom_Å": 0.65, "it_and_its_neighbours_Å": "S 0.00 0.00 -2.84; Al -1.83 -0.97 -4.07; Al -1.75 1.74 -2.53; Al 0.45 -2.42 -2.53; Al 0.66 0.35 -0.46; Ti -1.70 -0.90 -1.19"}}], "doubts": ["Some of these results are doubtful; see the notes after them."], "notes_on_the_results": {"doubts": ["The state at 1.3 Å isn't the lowest that was found. A structure with the guest over 2.4 Å from the site lies 0.41 eV lower, in rev-vdW-DF2 on the structures' mesh, and such structures weren't sought for themselves."]}, "run_times": ["rev-vdW-DF2 single points on a crystal at several volumes in VASP, 2 runs (2 to 4 atoms): 539 to 546 s each on 16 vCPUs (AMD EPYC).", "RPBE single points on a crystal at several volumes in VASP, 2 runs (2 to 4 atoms): 60 to 63 s each on 16 vCPUs (AMD EPYC).", "BEEF-vdW single points on a crystal at several volumes in VASP, 2 runs (2 to 4 atoms): 542 to 553 s each on 16 vCPUs (AMD EPYC).", "r²SCAN+rVV10 single points on a crystal at several volumes in VASP, 2 runs (2 to 4 atoms): 160 to 242 s each on 16 vCPUs (AMD EPYC).", "a search with the learned potential PET-MAD, 3 runs (54 atoms): 29 to 75 s each on 16 vCPUs (AMD EPYC).", "rev-vdW-DF2 relaxation of a slab in VASP, with the learned potential PET-MAD choosing the steps, 7 runs (54 atoms): 550 to 1,214 s each on 16 vCPUs (AMD EPYC, Intel Xeon).", "rev-vdW-DF2 single point on a slab in VASP, with Bader's charges by critic2, 3 runs (54 atoms): 515 to 1,061 s each on 16 vCPUs (AMD EPYC, Intel Xeon).", "RPBE, BEEF-vdW and r²SCAN+rVV10 single points on a slab in VASP, 3 runs (54 atoms): 1,690 to 3,950 s each on 16 vCPUs (AMD EPYC, Intel Xeon).", "rev-vdW-DF2 test for spin in VASP, 3 runs (54 atoms): 953 to 5,353 s each on 16 vCPUs (AMD EPYC).", "rev-vdW-DF2 relaxation of a molecule, and its single points in four functionals, in VASP, 2 runs (2 to 3 atoms): 132 to 206 s each on 16 vCPUs (AMD EPYC)."]}